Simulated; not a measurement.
{"material": "amorphous SiO₂/largely crystalline HfO₂ with an oxide layer of 50% Ge and 50% Ra", "family": "dipole layers between amorphous silica and largely crystalline hafnia", "design": {"dopant": "Ra", "codopant": "Ge", "share": 50}, "added_cations_1e14_per_cm2": {"Ge": 3.63, "Ra": 3.63}, "method": "Learned potentials made this structure. NEP89 quenched the two films, and PET-MAD relaxed them, and then, with every mass set to 25 u, melted the middle of the stack at 5000 K, held it at 3200 K for 4.5 ps, cooled it to 1400 K in 9 ps and then to 100 K, and relaxed it. r²SCAN at 500 eV (PAW, Γ point, dipole correction) then relaxed it for up to 12 steps, towards 0.12 eV/Å. Atoms tagged 0 stayed where the potentials put them, and those tagged 2 moved as one body. The undoped stacks' and crystalline oxides' values were calculated beforehand in the DFT code, with the same PAW files. A threshold shift is the vacuum step of a blank, which is the same stack with a layer of HfO₂, less this stack's.", "check_against_measurements": "This method missed its check: for six elements, differences between mean shifts were 0.32 V off, where 0.25 was allowed and predicting no change gives 0.44. That supports a large change's direction, and not its size. The other quantities are unchecked. No measured shift was compared for Ge. No measured shift was compared for Ra.", "limits": "There is no silicon channel, gate metal or fixed charge, and the layer was put at the interface by hand. The potentials have no explicit long-range electrostatics. PET-MAD's energies favour large dipoles more than r²SCAN's do, so it probably exaggerates differences between layers. The slab's free faces can set its gap. The melt's height is fixed by an assumed volume for each oxide, which the added thickness mostly repeats.", "note": "This is one small glass. Its step scatters from glass to glass by 0.6 to 1.2 V, depending on the layer, so only the mean of many is a prediction. A state's shares are as the DFT code divides it among the atoms, and another division would give other shares.", "zero_of_the_shifts": "The blank only adds HfO₂ to HfO₂, which should shift nothing, yet its vacuum step lies 0.26 ± 0.05 V from that of the stack with no layer, for an unknown cause. So the zero of these shifts is unsure by about that much, and those from the blank were mostly more negative than the measured ones.", "threshold_shift_of_all_cells_V": {"mean": -0.895, "standard_error": 0.082, "cells": 118, "mean_from_the_stack_with_no_layer": -0.644}, "r2SCAN": {"vacuum_step_hafnia_less_silica_eV": -0.155, "slab_gap_eV": 3.914, "highest_filled_state_shares": {"O": 0.93, "Si": 0.0, "Hf": 0.05, "Ra": 0.02, "Ge": 0.0}, "lowest_empty_state_shares": {"O": 0.66, "Si": 0.05, "Hf": 0.12, "Ra": 0.05, "Ge": 0.12}, "threshold_shift_V": -1.54, "largest_force_left_eV_per_angstrom": 0.166, "dopants": {"Ge": {"effective_coordination_number": 3.95, "oxygen_bond_angstrom": 1.746, "share_of_its_oxygens_on_Si": 0.0, "share_of_its_oxygens_on_Hf": 0.93}, "Ra": {"effective_coordination_number": 6.44, "oxygen_bond_angstrom": 2.787, "share_of_its_oxygens_on_Si": 0.08, "share_of_its_oxygens_on_Hf": 0.92}}, "Si_O_Si_bridges": 47, "oxygens_on_one_Si": 2, "O_O_bonds": 0}, "structure_from_the_learned_potentials": {"cell_angstrom": [10.5, 10.5, 30.0], "elements": "O O O O O Si Si O O O O O O O Si O O Si O O O Si Si Si Si O O Si O O O Si O Si O O O O O O O Si O O O Si O Si O O Si Si O O Si O Si O O Si Si O O O Si O Si O O Si O Si O O O O Hf Hf O Hf Hf O O O O O O O O Hf O O Hf Hf O Hf O Hf Hf O O O Hf O Hf Hf O Hf O Hf O O O O Hf O Hf Hf O Hf O Hf O Hf O O O O O O O O O O O O O O O Hf Hf Hf O O O Ra Ra O Ra O O O Ge O O Ge Ge O Ra Ge O O O O", "tags": "00010000110000011110000101110100111110010010011010111110110100111001111021121221221111122221212221111121122211212212122211121112221211222121211211111111111111111111", "positions_angstrom": [[8.595, 2.858, 5.465], [7.49, 2.323, 7.775], [4.572, 2.184, 8.06], [4.113, 6.73, 12.467], [8.938, 7.068, 8.716], [7.246, 3.088, 6.366], [4.482, 1.883, 6.47], [7.182, 4.684, 6.649], [7.849, 2.964, 11.978], [4.67, 0.201, 9.742], [0.291, 10.341, 8.13], [3.583, 8.041, 6.013], [9.866, 8.601, 6.423], [5.073, 6.066, 6.577], [10.054, 2.414, 6.067], [10.0, 4.386, 11.774], [1.814, 5.524, 12.312], [4.721, 1.809, 9.646], [3.705, 2.291, 10.883], [5.875, 2.416, 5.786], [7.478, 7.368, 6.615], [3.532, 6.531, 6.617], [8.811, 2.454, 8.697], [4.43, 8.237, 12.056], [6.568, 6.095, 7.152], [8.737, 3.762, 9.588], [2.226, 9.989, 10.612], [4.093, 2.621, 12.486], [2.935, 6.519, 8.138], [3.424, 5.152, 10.26], [10.207, 0.818, 5.729], [3.209, 9.513, 6.601], [4.228, 4.232, 12.555], [9.972, 8.463, 11.804], [0.853, 8.712, 12.596], [2.589, 0.95, 16.153], [9.026, 1.154, 9.632], [2.65, 5.409, 5.804], [6.499, 6.269, 8.773], [6.194, 2.23, 10.178], [4.184, 0.282, 6.225], [2.167, 3.931, 6.344], [0.942, 5.575, 9.816], [8.343, 9.506, 8.242], [10.048, 2.59, 7.677], [7.68, 6.756, 9.775], [5.54, 1.883, 12.719], [9.527, 10.202, 9.139], [7.779, 5.617, 10.951], [0.786, 3.398, 5.641], [3.394, 5.406, 11.867], [1.947, 9.838, 12.205], [9.922, 9.353, 10.456], [4.205, 8.313, 10.463], [0.486, 5.595, 11.369], [2.064, 4.099, 7.979], [3.523, 9.583, 9.712], [3.381, 9.268, 12.825], [1.741, 9.798, 6.005], [8.532, 4.177, 11.119], [8.673, 8.107, 7.447], [3.147, 9.31, 8.203], [10.055, 6.896, 11.52], [5.873, 8.736, 12.607], [7.252, 9.136, 11.826], [3.262, 2.797, 5.94], [2.335, 5.307, 9.05], [7.285, 8.165, 10.519], [7.262, 0.247, 11.626], [6.759, 1.796, 11.64], [8.616, 8.788, 12.659], [0.245, 10.005, 6.539], [4.008, 2.739, 24.468], [0.352, 1.767, 18.276], [5.394, 6.157, 20.785], [1.567, 2.738, 24.529], [3.724, 1.428, 20.315], [2.716, 4.488, 24.103], [9.216, 7.988, 22.514], [8.929, 10.091, 16.316], [0.128, 6.237, 23.004], [9.257, 9.743, 24.465], [0.276, 6.151, 20.981], [9.874, 10.04, 18.061], [5.331, 2.78, 20.828], [0.015, 9.613, 20.846], [5.542, 5.222, 18.44], [9.256, 2.742, 24.467], [6.815, 2.74, 24.522], [2.715, 0.988, 24.102], [6.496, 0.99, 22.704], [2.762, 5.499, 19.692], [7.962, 4.49, 24.096], [1.22, 4.438, 20.444], [1.567, 9.736, 24.527], [0.13, 2.74, 22.998], [9.219, 0.996, 22.511], [1.348, 1.676, 14.536], [10.003, 0.848, 20.033], [5.181, 1.41, 15.967], [0.452, 4.563, 18.6], [6.843, 3.229, 17.4], [2.715, 7.987, 24.104], [7.751, 8.61, 19.922], [6.655, 10.088, 19.371], [5.378, 6.24, 22.994], [6.492, 4.49, 22.705], [7.963, 7.989, 24.096], [9.469, 3.797, 16.631], [3.71, 2.69, 16.618], [3.968, 0.99, 22.517], [7.46, 6.588, 17.268], [6.816, 6.24, 24.52], [4.009, 9.742, 24.474], [6.264, 4.978, 16.357], [3.967, 7.994, 22.517], [6.546, 6.897, 19.181], [7.965, 0.99, 24.094], [1.244, 0.989, 22.713], [0.131, 9.738, 22.998], [5.572, 8.541, 18.483], [4.406, 4.485, 20.052], [7.496, 4.181, 14.878], [5.378, 2.74, 22.995], [10.485, 2.721, 20.82], [7.241, 0.362, 17.561], [0.19, 0.293, 15.636], [1.242, 4.49, 22.717], [1.569, 6.237, 24.535], [4.011, 6.24, 24.471], [0.364, 7.648, 18.808], [6.816, 9.741, 24.522], [4.033, 2.642, 18.552], [2.393, 0.292, 19.254], [9.213, 4.496, 22.512], [3.965, 4.494, 22.514], [9.257, 6.239, 24.476], [8.151, 1.508, 15.463], [1.244, 7.984, 22.716], [1.393, 10.409, 17.474], [5.377, 9.741, 22.999], [9.606, 7.69, 20.248], [10.275, 2.849, 14.182], [6.494, 7.991, 22.705], [6.255, 6.648, 15.045], [4.456, 9.295, 15.542], [7.911, 3.682, 20.165], [3.148, 2.275, 13.756], [2.866, 8.157, 19.991], [2.287, 8.744, 17.044], [1.716, 3.336, 16.275], [1.371, 0.649, 12.874], [8.854, 3.165, 15.091], [9.246, 8.09, 15.761], [8.279, 6.188, 19.858], [0.412, 3.277, 17.458], [7.517, 7.595, 15.769], [7.086, 9.283, 15.618], [0.752, 6.611, 16.599], [6.752, 1.729, 16.591], [2.691, 3.085, 20.71], [5.081, 10.332, 20.552], [4.463, 4.357, 15.949], [8.104, 0.975, 19.938]]}, "structure_after_r2SCAN": {"cell_angstrom": [10.5, 10.5, 30.0], "elements": "O O O O O Si Si O O O O O O O Si O O Si O O O Si Si Si Si O O Si O O O Si O Si O O O O O O O Si O O O Si O Si O O Si Si O O Si O Si O O Si Si O O O Si O Si O O Si O Si O O O O Hf Hf O Hf Hf O O O O O O O O Hf O O Hf Hf O Hf O Hf Hf O O O Hf O Hf Hf O Hf O Hf O O O O Hf O Hf Hf O Hf O Hf O Hf O O O O O O O O O O O O O O O Hf Hf Hf O O O Ra Ra O Ra O O O Ge O O Ge Ge O Ra Ge O O O O", "tags": "00010000110000011110000101110100111110010010011010111110110100111001111021121221221111122221212221111121122211212212122211121112221211222121211211111111111111111111", "positions_angstrom": [[8.595, 2.858, 5.465], [7.49, 2.323, 7.775], [4.572, 2.184, 8.06], [4.204, 6.733, 12.408], [8.938, 7.068, 8.716], [7.246, 3.088, 6.366], [4.482, 1.883, 6.47], [7.182, 4.684, 6.649], [7.962, 2.956, 11.907], [4.705, 0.201, 9.72], [0.291, 10.341, 8.13], [3.583, 8.041, 6.013], [9.866, 8.601, 6.423], [5.073, 6.066, 6.577], [10.054, 2.414, 6.067], [10.061, 4.462, 11.764], [2.011, 5.357, 12.266], [4.79, 1.807, 9.64], [3.824, 2.328, 10.88], [5.875, 2.416, 5.786], [7.478, 7.368, 6.615], [3.532, 6.531, 6.617], [8.811, 2.454, 8.697], [4.448, 8.257, 12.038], [6.568, 6.095, 7.152], [8.787, 3.782, 9.566], [2.257, 10.036, 10.611], [4.338, 2.722, 12.438], [2.935, 6.519, 8.138], [3.497, 5.141, 10.17], [10.207, 0.818, 5.729], [3.209, 9.513, 6.601], [4.633, 4.304, 12.308], [10.055, 8.551, 11.844], [0.762, 9.169, 12.676], [2.965, 1.393, 16.14], [9.042, 1.158, 9.627], [2.65, 5.409, 5.804], [6.499, 6.269, 8.773], [6.296, 2.182, 10.122], [4.184, 0.282, 6.225], [2.167, 3.931, 6.344], [0.974, 5.613, 9.837], [8.343, 9.506, 8.242], [10.048, 2.59, 7.677], [7.68, 6.77, 9.765], [5.69, 1.831, 12.651], [9.527, 10.202, 9.139], [7.885, 5.668, 10.942], [0.786, 3.398, 5.641], [3.585, 5.384, 11.776], [2.062, 10.012, 12.231], [9.92, 9.308, 10.42], [4.203, 8.324, 10.444], [0.638, 5.602, 11.424], [2.064, 4.099, 7.979], [3.538, 9.603, 9.71], [3.378, 9.212, 12.828], [1.741, 9.798, 6.005], [8.613, 4.215, 11.103], [8.673, 8.107, 7.447], [3.147, 9.31, 8.203], [10.418, 7.002, 11.72], [5.874, 8.833, 12.549], [7.285, 9.118, 11.799], [3.262, 2.797, 5.94], [2.335, 5.307, 9.05], [7.253, 8.17, 10.478], [7.408, 0.221, 11.573], [6.902, 1.764, 11.576], [8.63, 8.695, 12.615], [0.245, 10.005, 6.539], [4.586, 3.458, 24.145], [0.762, 2.28, 18.021], [5.965, 6.826, 20.486], [2.144, 3.457, 24.205], [4.204, 2.058, 20.001], [3.293, 5.207, 23.78], [9.794, 8.706, 22.191], [9.295, 10.525, 16.165], [0.705, 6.956, 22.681], [9.834, 10.462, 24.141], [0.9, 6.935, 20.612], [10.064, 10.624, 17.97], [5.861, 3.449, 20.516], [0.509, 10.368, 20.575], [6.143, 5.764, 18.229], [9.834, 3.461, 24.144], [7.392, 3.459, 24.198], [3.292, 1.706, 23.779], [7.073, 1.709, 22.38], [3.305, 6.109, 19.282], [8.539, 5.208, 23.772], [1.763, 5.137, 20.115], [2.144, 10.455, 24.204], [0.707, 3.458, 22.675], [9.796, 1.715, 22.187], [1.715, 1.966, 14.554], [10.385, 1.575, 19.826], [5.659, 2.058, 15.611], [0.969, 5.121, 18.288], [7.363, 3.764, 17.174], [3.293, 8.705, 23.781], [8.249, 9.236, 19.797], [7.165, 10.701, 19.192], [5.955, 6.959, 22.671], [7.069, 5.209, 22.381], [8.54, 8.708, 23.773], [9.935, 4.361, 16.342], [4.112, 3.178, 16.308], [4.546, 1.709, 22.193], [7.735, 7.179, 16.912], [7.393, 6.959, 24.196], [4.586, 10.461, 24.15], [6.732, 5.469, 16.095], [4.544, 8.713, 22.194], [7.137, 7.539, 18.875], [8.542, 1.709, 23.77], [1.821, 1.708, 22.389], [0.708, 10.456, 22.674], [6.097, 9.134, 18.286], [4.952, 5.139, 19.786], [7.888, 4.507, 14.588], [5.955, 3.458, 22.672], [11.008, 3.44, 20.514], [7.479, 0.806, 17.283], [0.616, 0.557, 15.554], [1.819, 5.209, 22.394], [2.146, 6.956, 24.212], [4.589, 6.959, 24.148], [1.098, 8.73, 18.474], [7.394, 10.459, 24.199], [4.533, 3.094, 18.217], [2.883, 0.822, 19.062], [9.79, 5.215, 22.188], [4.542, 5.213, 22.191], [9.834, 6.958, 24.152], [8.622, 1.947, 15.345], [1.821, 8.703, 22.392], [1.763, 10.631, 17.462], [5.955, 10.46, 22.675], [10.22, 8.476, 19.88], [10.67, 3.09, 13.996], [7.071, 8.71, 22.382], [6.918, 6.977, 14.576], [4.929, 9.96, 15.344], [8.431, 4.446, 19.858], [3.51, 2.652, 13.808], [3.637, 8.742, 19.715], [2.89, 9.228, 16.721], [2.111, 3.812, 15.975], [1.911, 0.932, 12.868], [9.289, 3.583, 14.887], [9.737, 8.514, 15.623], [9.024, 6.949, 19.276], [0.849, 3.787, 17.2], [8.03, 8.046, 15.36], [7.567, 9.725, 15.23], [1.42, 7.101, 16.401], [7.179, 2.264, 16.388], [3.216, 3.752, 20.399], [5.584, 10.953, 20.334], [4.886, 4.935, 15.794], [8.484, 1.726, 19.649]]}, "run_times": ["melt and quench of 2 cells with the learned potential PET-MAD, 64 runs (164 atoms): 2,034 to 4,594 s each on 4 vCPUs (AMD EPYC, Intel Xeon).", "r²SCAN relaxation, 128 runs (164 atoms): 271 to 3,019 s each on 16 vCPUs (AMD EPYC, Intel Xeon).", "HSE06 single point, 4 runs (164 atoms): 438 to 837 s each on 16 vCPUs (AMD EPYC, Intel Xeon)."]}